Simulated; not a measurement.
{"capacitor": "A film of polar (Pca2₁) HfO₂ (111), 6 cation planes thick, at the polar bulk's lattice, between Ru(0001) electrodes, with 1/2 O removed and 1/2 N added for each outermost cation at the top face", "model": "It's a periodic stack at 0 K, which starts as one domain with abrupt, coherent interfaces, though the search may move their outermost anions. One slab of the electrode joins the film's top to the next image's bottom, which shorts the capacitor. The cell's area is 44.9 Å², each plane has 4 of the film's cations, and the electrodes are strained onto it. Unless a change is named, the film starts stoichiometric, with each face ending in a whole plane of O, one for each outermost cation. Its polar axis is at about 55° to its normal. Polarisation is counted from the cubic fluorite's, with every O kept between its two planes of cations.", "method": "Plane-wave PAW DFT in VASP 6.6.1 at 520 eV, with 4 irreducible k-points, Gaussian smearing of 0.15 eV and no spin. For each face the learned potential PET-MAD proposed structures, from a basin-hopping search of the registry and the outermost atoms' places, at one orientation of the electrode. Where it found several low ones, they were ranked by three DFT steps each, in a film of 4 cation planes whose middle was held as in the bulk. The whole stack's atoms and its third cell vector were then relaxed in r²SCAN+rVV10, with PET-MAD proposing the steps. Every other method is a single point on that structure. A barrier is the distance from the Fermi level to the film's band edge, extrapolated to its outermost cations along the straight line of the electrostatic potential at its middle's atoms, whose slope is the field. In a polar (001) fluorite that line is fitted with a tail from each face, which falls to 31% a plane, so its field is the one that the middle would have without the faces' distortions. r²SCAN+rVV10's edges are those of a crystal that repeats the film's middle, on a Γ-centred mesh and without spin–orbit coupling. Each other method's edges are those, moved by its difference from r²SCAN+rVV10 in the bulk. r²SCAN+rVV10, PBEsol, LDA and RPBE, whose gaps are too small, are each self-consistent in the whole stack, as is TASK, whose gap is wider. The values with HSE06's edges keep r²SCAN+rVV10's potential and Fermi level in the stack. The polarisation is the Berry phase of the crystal that repeats the middle, and the displacement field adds the electrons' response to the film's field, by PBEsol's optical permittivity. A layer's offset is null where it lacks a fifth or more of the bulk's anions. A contact is a pair within 1.2 times the sum of its covalent radii, and isn't a bond where anions lie between two metals.", "known_errors": "These ideal interfaces miss our marks against measured ones, which are rough, oxidised and full of defects. Our 52 barriers with HSE06's edges are a mean of 0.6 eV (28%) off, counting three that we couldn't calculate as wholly wrong, and their changes between electrodes 0.47 eV (94%), with 71% of signs right. In GaN the Fermi level always came out too near the valence band, by up to 1.2 eV. In our own tests, HSE06 in the whole stack differed from its edges alone by a mean of 0.15 eV, and by up to 0.7 (25%). An electrode twice as thick moved two stacks' barriers by up to 0.07 eV (3%), and Quantum ESPRESSO matched VASP's PBEsol barriers to a mean of 0.01 eV (under 1%). The barriers' changes on switching also miss our mark. Eight are a mean of 0.7 eV (130%) from measured ones, which is worse than guessing no change. SrRuO₃'s screening length on BaTiO₃ is 2.1 and 3.4 times two measured ones. An electrode twice as thick moved two stacks' changes by 0.05 eV (14 and 10%). The four built-in voltages that we checked against measurements were a mean of 1.3 V (about 190%) off, and two had the wrong sign. These energies have no measured values to be checked against. Faces of nearly the same energy can have very different barriers, and the search can miss a lower one. Between HfO₂, Hf₀.₅Zr₀.₅O₂ and ZrO₂ on one electrode, beyond the usual shift between those films, 30% of the barriers differed by over 0.25 eV (14% of their mean), and the worst by 2.5 eV, which can reverse the change on switching. So such a difference may come from the face that was found, and not from the film or electrode.", "numerical_checks": {"polarised_upwards": "The relaxation took 4 DFT points, and left a largest force of 0.020 eV/Å. A single point with spin ended with no moment over 0.05 µB. A finer k-mesh moves PBEsol's barriers by up to 0.010 eV (0.2% of its gap), and the voltage across the film from -0.102 to -0.086 V (by 15%).", "polarised_downwards": "The relaxation took 5 DFT points, and left a largest force of 0.019 eV/Å. A single point with spin ended with no moment over 0.05 µB. A finer k-mesh moves PBEsol's barriers by up to 0.008 eV (0.2% of its gap), and the voltage across the film from -0.272 to -0.259 V (by 5%)."}, "the_film's_bulk": {"lattice": "stress-free", "atoms_in_its_cell": 12, "that_cell's_r²SCAN+rVV10_edges_A": [5.221, 5.012, 5.035], "angles_deg": [90.0, 90.0, 90.0], "gaps_eV": {"r²SCAN+rVV10": 4.95, "PBEsol": 4.36, "LDA": 4.28, "RPBE": 4.54, "TASK": 5.82, "HSE06": 6.12}, "the_polar_phase's_r²SCAN+rVV10_polarisation_across_the_film_uC_per_cm2": 32.0, "its_PBEsol_optical_permittivity": 5.09}, "the_electrodes": {"crystal": "hcp Ru", "face": "Ru(0001)", "r²SCAN+rVV10_bulk_a_b_c_A": [2.699, 2.699, 4.255], "principal_strains_to_fit_the_film_percent": [2.1, -0.5], "atomic_planes": 6, "atoms_in_its_first_plane": {"Ru": 7}}, "on_switching": {"about": "Each polarity has its own lowest interfaces, so these include any change in their bonding or registry, which a real electrode may not follow. The effective screening length is ε₀ times the barrier's change over the displacement field's, and is negative where that bonding outweighs the imperfect screening.", "the_bottom_electrode": {"electron_barrier_with_the_polarisation_pointing_away_less_towards_it_eV": {"r²SCAN+rVV10": -0.3, "PBEsol": -0.27, "LDA": -0.27, "RPBE": -0.27, "TASK": -0.32, "the_methods_agree_in_sign": "yes", "PBEsol_on_a_finer_k-mesh": -0.28}, "r²SCAN+rVV10_effective_screening_length_A": -0.04}, "the_top_electrode": {"electron_barrier_with_the_polarisation_pointing_away_less_towards_it_eV": {"r²SCAN+rVV10": 0.1, "PBEsol": 0.1, "LDA": 0.11, "RPBE": 0.1, "TASK": 0.12, "the_methods_agree_in_sign": "yes", "PBEsol_on_a_finer_k-mesh": 0.11}, "r²SCAN+rVV10_effective_screening_length_A": 0.014}, "built-in_voltage_as_the_top's_electron_barrier_less_the_bottom's_interpolated_to_no_displacement_field_V": {"r²SCAN+rVV10": -0.21, "PBEsol": -0.18, "LDA": -0.17, "RPBE": -0.19, "TASK": -0.24, "the_methods_agree_in_sign": "yes"}, "mean_of_the_two_electron_barriers_upwards_less_downwards_eV": {"r²SCAN+rVV10": -0.2, "PBEsol": -0.19, "LDA": -0.19, "RPBE": -0.19, "TASK": -0.22, "the_methods_agree_in_sign": "yes"}, "energy_polarised_upwards_less_downwards_J_per_m2": {"r²SCAN+rVV10": -0.22, "PBEsol": -0.22, "LDA": -0.23, "RPBE": -0.2, "the_methods_agree_in_sign": "yes", "PBEsol_on_a_finer_k-mesh": -0.21}, "r²SCAN+rVV10_voltage_on_the_top_electrode_that_would_make_both_equally_stable_to_first_order_V": 0.33}, "what_the_change_does": {"about": "These are against the same capacitor with no change. The changed face was searched afresh, so they include any change in its reconstruction or registry, which can outweigh a small change's own effect. The O goes to O₂ and the N comes from N₂ at 0 K, with no zero-point energy or correction of the molecule's binding.", "without_the_change": "It stays polar, with 108% of the bulk's polarisation across its middle.", "polarised_upwards": {"outcome": "It stays polar, with 97% of the bulk's polarisation across its middle.", "shift_of_the_top's_electron_barrier_eV": {"r²SCAN+rVV10": -0.41, "PBEsol": -0.34, "LDA": -0.35, "RPBE": -0.36, "TASK": -0.46, "the_methods_agree_in_sign": "yes"}, "energy_of_the_change_eV_for_each_atom_replaced": {"r²SCAN+rVV10": 2.02, "PBEsol": 1.76, "LDA": 1.83, "RPBE": 2.0, "the_methods_agree_in_sign": "yes", "PBEsol_on_a_finer_k-mesh": 1.75}}, "polarised_downwards": {"outcome": "It stays polar, with 108% of the bulk's polarisation across its middle.", "shift_of_the_top's_electron_barrier_eV": {"r²SCAN+rVV10": -0.1, "PBEsol": -0.05, "LDA": -0.07, "RPBE": -0.08, "TASK": -0.11, "the_methods_agree_in_sign": "yes"}, "energy_of_the_change_eV_for_each_atom_replaced": {"r²SCAN+rVV10": 2.33, "PBEsol": 2.06, "LDA": 2.15, "RPBE": 2.28, "the_methods_agree_in_sign": "yes", "PBEsol_on_a_finer_k-mesh": 2.04}}}, "polarised_upwards": {"outcome": "It stays polar, with 97% of the bulk's polarisation across its middle.", "between_the_outermost_cation_planes_A": 14.7, "barriers_at_the_bottom_and_top_eV": {"HSE06's edges on r²SCAN+rVV10's line-up": {"for_electrons": [2.46, 2.34], "for_holes": [3.65, 3.77]}, "r²SCAN+rVV10": {"for_electrons": [2.04, 1.91], "for_holes": [2.9, 3.02]}, "PBEsol": {"for_electrons": [1.76, 1.66], "for_holes": [2.59, 2.69]}, "LDA": {"for_electrons": [1.68, 1.58], "for_holes": [2.59, 2.69]}, "RPBE": {"for_electrons": [1.89, 1.78], "for_holes": [2.64, 2.75]}, "TASK": {"for_electrons": [2.53, 2.38], "for_holes": [3.28, 3.43]}, "PBEsol_on_a_finer_k-mesh": {"for_electrons": [1.75, 1.67], "for_holes": [2.6, 2.69]}}, "upward_field_in_the_film_MV_per_cm": {"r²SCAN+rVV10": -0.8, "PBEsol": -0.7, "LDA": -0.7, "RPBE": -0.7, "TASK": -1.0}, "r²SCAN+rVV10_in_the_middle": {"upward_polarisation_of_its_structure_at_no_field_uC_per_cm2": 31.1, "upward_displacement_field_uC_per_cm2": 30.7, "strain_across_the_film_percent": 0.1}, "r²SCAN+rVV10_cation_planes_from_the_bottom": {"height_A": [0.0, 2.95, 5.89, 8.83, 11.77, 14.7], "cations'_offset_above_their_layer's_anions_A": [0.14, 0.17, 0.16, 0.16, 0.16, null], "that_offset_in_the_bulk_A": [0.17, 0.17, 0.17, 0.17, 0.17, 0.17], "states_at_the_Fermi_level_per_eV_and_cation": [0.1, 0.005, 0.00026, 0.00026, 0.0054, 0.097], "cations'_mean_Bader_charge_e": [2.57, 2.66, 2.66, 2.66, 2.66, 2.46]}, "r²SCAN+rVV10_interfaces": {"bottom": {"outermost_cations_to_the_electrode's_first_plane_A": 2.89, "that_plane's_buckling_A": 0.14, "outermost_non-metals'_heights_beyond_those_cations_A": {"O": [0.71, 0.77, 0.83, 0.97]}, "contacts_from_the_film_to_the_electrode": [{"pair": "O–Ru", "per_nm2": 11.1, "shortest_and_mean_A": [1.98, 2.22]}, {"pair": "Hf–Ru", "per_nm2": 33.4, "shortest_and_mean_A": [2.96, 3.43]}], "Bader_charge_of_the_electrode's_nearer_half_e_per_nm2": 1.17, "outermost_non-metals'_mean_Bader_charges_e": {"O": -1.24}, "search": "Of 192 structures relaxed on PET-MAD, no other was distinct and low enough to try in DFT."}, "top": {"outermost_cations_to_the_electrode's_first_plane_A": 2.6, "that_plane's_buckling_A": 0.15, "outermost_non-metals'_heights_beyond_those_cations_A": {"N": [1.19, 1.24], "O": [-0.1, 0.47]}, "contacts_from_the_film_to_the_electrode": [{"pair": "N–Ru", "per_nm2": 13.4, "shortest_and_mean_A": [2.05, 2.08]}, {"pair": "O–Ru", "per_nm2": 2.2, "shortest_and_mean_A": [2.15, 2.15]}, {"pair": "Hf–Ru", "per_nm2": 37.9, "shortest_and_mean_A": [2.69, 3.29]}], "Bader_charge_of_the_electrode's_nearer_half_e_per_nm2": 0.42, "outermost_non-metals'_mean_Bader_charges_e": {"N": -1.34, "O": -1.29}, "search": "PET-MAD relaxed 192 structures, and DFT tried 3. In J/m² over the chosen one they had 0.00, 0.18, 0.32 in r²SCAN+rVV10, roughly, and 0.00, 0.24, 0.27 on PET-MAD."}}, "r²SCAN+rVV10_structure": {"formula": "O46Hf24N2Ru42", "cell_A": [[-3.471, 6.199, 0.0], [-7.237, 0.0, 0.0], [0.816, 0.51, 30.683]], "only_these_atoms_are_printed": "those from 0.7 Å inside the outermost cations' planes to 3.7 Å outside", "atoms_x_y_z_A": "Ru -7.84 4.67 -2.95; Ru -5.80 2.91 -2.94; Ru -6.34 0.34 -2.92; Ru -3.81 1.12 -2.91; Ru -1.19 1.98 -2.88; Ru -3.27 3.80 -2.83; Ru -5.32 5.54 -2.81; O -7.81 4.47 -0.97; O -1.07 1.62 -0.83; O -5.59 1.10 -0.77; O -3.29 4.17 -0.71; O -5.46 5.32 -0.36; Hf -3.51 6.18 -0.11; Hf -5.15 3.19 -0.07; Hf -3.84 0.00 -0.02; Hf -8.90 3.23 0.20; O -3.50 2.00 0.54; O -4.99 5.47 14.06; Hf -6.68 4.28 14.58; O -8.59 3.50 14.60; Hf -3.23 4.31 14.68; Hf -0.99 1.29 14.73; Hf -4.82 1.38 14.81; O -6.54 0.08 15.17; N -5.04 3.48 15.89; N -2.89 1.55 15.94; Ru -3.47 3.13 17.23; Ru -6.10 2.31 17.28; Ru -3.99 0.45 17.29; Ru -10.08 5.89 17.29; Ru -8.08 4.07 17.31; Ru -5.46 4.91 17.33; Ru -1.45 1.39 17.38"}}, "polarised_downwards": {"outcome": "It stays polar, with 108% of the bulk's polarisation across its middle.", "between_the_outermost_cation_planes_A": 14.67, "barriers_at_the_bottom_and_top_eV": {"HSE06's edges on r²SCAN+rVV10's line-up": {"for_electrons": [2.76, 2.44], "for_holes": [3.37, 3.68]}, "r²SCAN+rVV10": {"for_electrons": [2.34, 2.02], "for_holes": [2.62, 2.94]}, "PBEsol": {"for_electrons": [2.04, 1.77], "for_holes": [2.34, 2.61]}, "LDA": {"for_electrons": [1.95, 1.69], "for_holes": [2.34, 2.6]}, "RPBE": {"for_electrons": [2.16, 1.88], "for_holes": [2.39, 2.67]}, "TASK": {"for_electrons": [2.85, 2.5], "for_holes": [2.98, 3.33]}, "PBEsol_on_a_finer_k-mesh": {"for_electrons": [2.03, 1.78], "for_holes": [2.34, 2.6]}}, "upward_field_in_the_film_MV_per_cm": {"r²SCAN+rVV10": -2.2, "PBEsol": -1.9, "LDA": -1.8, "RPBE": -1.9, "TASK": -2.4}, "r²SCAN+rVV10_in_the_middle": {"upward_polarisation_of_its_structure_at_no_field_uC_per_cm2": -34.7, "upward_displacement_field_uC_per_cm2": -35.7, "strain_across_the_film_percent": 0.0}, "r²SCAN+rVV10_cation_planes_from_the_bottom": {"height_A": [0.0, 2.92, 5.86, 8.8, 11.73, 14.67], "cations'_offset_above_their_layer's_anions_A": [-0.23, -0.18, -0.18, -0.18, -0.18, null], "that_offset_in_the_bulk_A": [-0.17, -0.17, -0.17, -0.17, -0.17, -0.17], "states_at_the_Fermi_level_per_eV_and_cation": [0.13, 0.0058, 0.00033, 0.00025, 0.0041, 0.083], "nearest_phase_of_each_layer": ["polar downwards, but distorted", "polar downwards", "polar downwards", "polar downwards", "polar downwards", null], "cations'_mean_Bader_charge_e": [2.51, 2.66, 2.66, 2.66, 2.66, 2.53]}, "r²SCAN+rVV10_interfaces": {"bottom": {"outermost_cations_to_the_electrode's_first_plane_A": 2.79, "that_plane's_buckling_A": 0.17, "outermost_non-metals'_heights_beyond_those_cations_A": {"O": [-0.29, 0.62, 0.73, 0.78]}, "contacts_from_the_film_to_the_electrode": [{"pair": "O–Ru", "per_nm2": 6.7, "shortest_and_mean_A": [2.05, 2.1]}, {"pair": "Hf–Ru", "per_nm2": 31.2, "shortest_and_mean_A": [2.94, 3.34]}], "Bader_charge_of_the_electrode's_nearer_half_e_per_nm2": -0.84, "outermost_non-metals'_mean_Bader_charges_e": {"O": -1.27}, "search": "PET-MAD relaxed 192 structures, and DFT tried 4. In J/m² over the chosen one they had 0.00, 0.03, 0.13, 0.07 in r²SCAN+rVV10, roughly, and 0.00, 0.01, 0.10, 0.20 on PET-MAD."}, "top": {"outermost_cations_to_the_electrode's_first_plane_A": 2.76, "that_plane's_buckling_A": 0.22, "outermost_non-metals'_heights_beyond_those_cations_A": {"N": [1.33, 1.44], "O": [0.58, 0.72]}, "contacts_from_the_film_to_the_electrode": [{"pair": "N–Ru", "per_nm2": 13.4, "shortest_and_mean_A": [2.03, 2.08]}, {"pair": "O–Ru", "per_nm2": 4.5, "shortest_and_mean_A": [2.19, 2.26]}, {"pair": "Hf–Ru", "per_nm2": 31.2, "shortest_and_mean_A": [2.79, 3.31]}], "Bader_charge_of_the_electrode's_nearer_half_e_per_nm2": 2.11, "outermost_non-metals'_mean_Bader_charges_e": {"N": -1.3, "O": -1.28}, "search": "PET-MAD relaxed 192 structures, and DFT tried 4. In J/m² over the chosen one they had 0.00, 0.25, 0.25, 0.28 in r²SCAN+rVV10, roughly, and 0.00, 0.24, 0.31, 0.32 on PET-MAD."}}, "r²SCAN+rVV10_structure": {"formula": "O46Hf24N2Ru42", "cell_A": [[-3.471, 6.199, 0.0], [-7.237, 0.0, 0.0], [2.495, -1.353, 30.712]], "only_these_atoms_are_printed": "those from 0.7 Å inside the outermost cations' planes to 3.7 Å outside", "atoms_x_y_z_A": "Ru -8.14 2.22 -2.86; Ru -6.06 0.46 -2.84; Ru -5.48 3.05 -2.81; Ru -2.87 3.95 -2.80; Ru -3.42 1.36 -2.78; Ru -7.57 4.88 -2.76; Ru -4.80 5.85 -2.69; O -5.67 2.86 -0.78; O -7.72 4.61 -0.73; O -4.14 6.13 -0.62; Hf -5.80 4.88 -0.09; Hf -9.61 4.93 -0.05; Hf -7.44 1.97 0.03; Hf -3.96 1.99 0.11; O -2.06 2.74 0.29; O -5.66 0.75 0.56; O -7.31 4.25 14.15; Hf -1.80 3.02 14.61; Hf -5.53 3.06 14.62; Hf -3.37 0.02 14.64; O -5.17 0.96 14.70; Hf -7.15 0.06 14.81; O -5.14 5.06 15.25; O -7.27 2.04 15.39; N -9.62 4.59 16.00; N -2.89 1.70 16.11; Ru -3.46 3.27 17.30; Ru -5.49 5.00 17.41; Ru -8.12 4.21 17.43; Ru -6.18 2.33 17.43; Ru -4.04 0.63 17.46; Ru -1.41 1.46 17.47; Ru -10.11 5.90 17.52"}}, "run_times": ["r²SCAN+rVV10 relaxation of the film's bulk crystal in VASP (12 atoms): 676 s on 32 vCPUs (AMD EPYC).", "r²SCAN+rVV10, PBEsol, LDA, RPBE, TASK band edges of the film's bulk crystal in VASP (12 atoms): 71 s on 32 vCPUs (AMD EPYC).", "HSE06 band edges of the film's bulk crystal in VASP (12 atoms): 1,942 s on 32 vCPUs (AMD EPYC).", "r²SCAN+rVV10 Berry phases and PBEsol optical permittivity of the film's bulk crystal in VASP (12 atoms): 841 s on 32 vCPUs (AMD EPYC).", "r²SCAN+rVV10 relaxation of an electrode's bulk crystal in VASP (2 atoms): 217 s on 16 vCPUs (AMD EPYC).", "r²SCAN+rVV10 relaxation and single points of a molecule in VASP, 2 runs (2 atoms): 178 to 313 s each on 16 vCPUs (AMD EPYC).", "search for an interface's structure with the learned potential PET-MAD, 4 runs (78 atoms): 369 to 509 s each on 32 vCPUs (AMD EPYC).", "first relaxation of a capacitor with the learned potential PET-MAD, 14 runs (90 to 114 atoms): 12 to 22 s each on 8 vCPUs (AMD EPYC, Intel Xeon).", "r²SCAN+rVV10 relaxation of a capacitor in VASP, with steps from PET-MAD, 14 runs (90 to 114 atoms): 1,003 to 2,668 s each on 32 vCPUs (AMD EPYC, Intel Xeon).", "r²SCAN+rVV10 single point of a capacitor in VASP, with Bader charges by critic2, 3 runs (114 atoms): 786 to 1,016 s each on 32 vCPUs (Intel Xeon).", "PBEsol, LDA, RPBE single points of a capacitor in VASP, 3 runs (114 atoms): 890 to 1,337 s each on 32 vCPUs (AMD EPYC, Intel Xeon).", "PBEsol single point of a capacitor in VASP, 3 runs (114 atoms): 709 to 1,226 s each on 32 vCPUs (AMD EPYC).", "r²SCAN+rVV10 single point of a capacitor with spin in VASP, 3 runs (114 atoms): 1,897 to 2,853 s each on 32 vCPUs (AMD EPYC, Intel Xeon).", "TASK single point of a capacitor in VASP, 3 runs (114 atoms): 793 to 1,049 s each on 32 vCPUs (AMD EPYC, Intel Xeon).", "r²SCAN+rVV10 band edges and Berry phase of a crystal that repeats the film's middle in VASP, 3 runs (12 atoms): 57 to 80 s each on 32 vCPUs (AMD EPYC, Intel Xeon)."]}